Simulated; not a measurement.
{"property": "how strain changes a point defect's energies", "host": "orthorhombic NiSi", "formula": "NiSi", "defect": "Cr on a site of Ni", "symbol": "Cr_Ni", "method": "Plane-wave PAW DFT, in a supercell of 96 sites with 4×4×4 k-points, Methfessel–Paxton smearing of 0.2 eV and the defect's own symmetry, at 0 K and without vibrations, dispersion or spin–orbit coupling. It started on that site and was rattled and relaxed, and no other site was searched. PBEsol relaxed the atoms to 0.005 eV/Å without strain, and to 0.01 at each strain of the series. r²SCAN and RPBE each moved the atoms again, without strain. Each method has its own lattice and elastic constants, and its cutoff's middle is 390 eV in PBEsol, 570 eV in r²SCAN and 390 eV in RPBE. Each relaxed cell was searched for lower electronic states of that symmetry. A strained one starts from the unstrained structure and magnetic order, so another form may come lower under strain. Dipoles come from the stress less the perfect supercell's, averaged over the defect's own symmetry.", "known_error": "On about 4×4×4 k-points the main method (PBEsol, or RPBE in Fe, Co and Ni) missed 63 measured volumes of solutes and vacancies in elemental metals by just over 25% of their mean size on average, with every clear sign right, which narrowly fails a mark that was set beforehand. It was worst in iron and for both vacancies that were checked, whose contractions came out about twice the measured ones. No compound was checked. The series' departures from straight lines depend on the k-mesh, and are unsure.", "definitions": "Strain and stress are positive in tension. The conventional cell's a lies along x and its b in the plane of x and y, and tensors are listed as xx, yy, zz, yz, xz and xy. The elastic dipole is minus the formation energy's slope in the strain, with the atoms' chemical potentials fixed. The relaxation volume is that energy's slope in the pressure, where 1 Å³ is 6.24 meV/GPa. It's the crystal's change of volume at a fixed number of sites. An atom's listed neighbours are only its nearest, and may leave out bonds that are over about a tenth longer. Under biaxial strain the crystal is a film on the named plane with a free face, and under uniaxial stress a bar along the named direction with free sides, both by linear elasticity.", "notes": ["In this host the slopes under biaxial strain or uniaxial stress depend on the k-mesh, and are rough. In four repeats on a finer k-mesh in this host, a slope under biaxial strain or uniaxial stress moved by 12 to 43% of its record's largest."], "host_crystal": {"space_group": "Pnma", "a_b_c_Å": {"PBEsol": [5.099, 3.359, 5.511], "r²SCAN": [5.111, 3.345, 5.568], "RPBE": [5.213, 3.378, 5.667]}, "volume_per_atom_Å3": {"PBEsol": 11.8, "r²SCAN": 11.9, "RPBE": 12.48}, "bulk_modulus_GPa": {"PBEsol": 182, "r²SCAN": 179, "RPBE": 156}, "elastic_constants_in_PBEsol_GPa": {"C11": 294, "C12": 178, "C13": 100, "C22": 244, "C23": 165, "C33": 246, "C44": 119, "C55": 142, "C66": 141}}, "structure_in_PBEsol": {"point_group_within_0.04_Å": "m", "in_words": "One Cr has 6 Si at 2.26 to 2.37 Å, and lies on a site of Ni, which in the perfect crystal has 6 neighbours at a mean 2.33 Å. The largest moments, in μB, are 0.16 on Cr.", "nearest_atoms_Å": ["Cr 0.00 0.00 0.00", "Si -1.72 0.00 -1.46", "Si -1.00 -1.62 1.36", "Si -1.00 1.62 1.36", "Si 0.80 0.00 2.23", "Si 1.57 1.70 -0.48", "Si 1.57 -1.70 -0.48"]}, "change_in_the_cell's_moment_μB": {"PBEsol": 0.2, "r²SCAN": 1.9, "RPBE": 0.8}, "guest's_moment_μB": {"PBEsol": 0.2, "r²SCAN": 1.7, "RPBE": 0.8}, "Bader_charges_and_volumes_in_PBEsol": "Cr +0.24 e and 10.8 Å³; the perfect host's Ni -0.57 e and 12.2 Å³; the perfect host's Si +0.57 e and 11.4 Å³", "elastic_dipole_eV": {"PBEsol": [2.8, -0.3, 4.9, 0.0, 0.8, 0.0], "r²SCAN": [3.5, 2.2, 7.2, 0.0, -0.3, 0.0], "RPBE": [2.2, -0.5, 5.4, 0.0, 0.6, 0.0]}, "relaxation_volume_Å3": {"PBEsol": 3.0, "r²SCAN": 4.4, "RPBE": 3.1}, "slopes_of_the_formation_energy": {"meV_per_%_of_biaxial_strain": {"(0 0 1)": {"PBEsol": 28, "r²SCAN": 14, "RPBE": 36}}, "meV_per_%_of_strain_under_uniaxial_stress": {"[1 0 0]": {"PBEsol": -38, "r²SCAN": -25, "RPBE": -34}}}, "agreement_of_the_methods": "Each of the defect's volumes and slopes has 3 methods. Of the 3 that aren't close to zero, they agree on every sign, and their range is a median 34% of the largest size.", "series_in_PBEsol": {"hydrostatic_pressure": {"volume_change_%": [-1.5, 0.0, 1.5], "pressure_GPa": [2.82, 0.0, -2.63], "defect": {"change_in_formation_energy_meV": [51, 0, -51], "mean_distance_from_Cr_to_its_6_nearest_Si_Å": [2.33, 2.339, 2.348]}}, "biaxial_strain_on_(0 0 1)": {"strain_%": [-2.0, -1.0, 0.0, 1.0, 2.0], "stress_GPa": [-6.68, -3.2, 0.0, 2.91, 5.59], "volume_change_per_unit_strain": 0.92, "defect": {"change_in_formation_energy_meV": [-93, -38, 0, 16, 17], "mean_distance_from_Cr_to_its_6_nearest_Si_Å": [2.32, 2.329, 2.339, 2.35, 2.36]}}, "uniaxial_stress_along_[1 0 0]": {"strain_%": [-1.0, 0.0, 1.0], "stress_GPa": [-1.74, 0.0, 1.46], "volume_change_per_unit_strain": 0.32, "defect": {"change_in_formation_energy_meV": [37, 0, -40], "mean_distance_from_Cr_to_its_6_nearest_Si_Å": [2.338, 2.339, 2.34]}}}, "run_times": ["PBEsol relaxation, in the DFT code (96 atoms): 47 s on 32 vCPUs (Intel Xeon).", "PBEsol relaxation and search for lower states of the perfect supercell, in the DFT code (96 atoms): 40 s on 32 vCPUs (AMD EPYC).", "PBEsol relaxation and search for lower states, in the DFT code (96 atoms): 520 s on 32 vCPUs (Intel Xeon).", "PBEsol relaxations and searches for lower states under strain of the perfect supercell, in the DFT code, 3 runs (96 atoms): 86 to 167 s each on 32 vCPUs (AMD EPYC).", "PBEsol relaxations and searches for lower states under strain, in the DFT code, 3 runs (96 atoms): 1,336 to 1,833 s each on 32 vCPUs (AMD EPYC, Intel Xeon).", "r²SCAN relaxation and search for lower states of the perfect supercell, in the DFT code (96 atoms): 93 s on 32 vCPUs (AMD EPYC).", "r²SCAN relaxation and search for lower states, in the DFT code (96 atoms): 598 s on 32 vCPUs (AMD EPYC).", "RPBE relaxation and search for lower states of the perfect supercell, in the DFT code (96 atoms): 44 s on 32 vCPUs (AMD EPYC).", "RPBE relaxation and search for lower states, in the DFT code (96 atoms): 284 s on 32 vCPUs (AMD EPYC)."]}